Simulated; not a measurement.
{"step": "MoNBr2* → MoNBr* + Br*", "face": "β-Mo₂N(001)", "about": "Part of a network of reactions for the thermal atomic layer deposition of Mo2N on itself. The slab was cut from the crystal at rev-vdW-DF2's lattice (a = 4.244, c = 7.987 Å), and is 10.3 Å thick, with its lowest 67% of atoms held and Mo and N outermost. In rev-vdW-DF2 it had the lowest surface energy of 12 endings with the film's own formula, of 8 low-index faces that aren't polar, each in its smallest cell. In rev-vdW-DF2's tests of this slab with Cl, CO and an adatom, a finer k-mesh than the energies' moved an energy of adsorption by up to 0.03 eV (1.3%), a wider cell (where the site was the same) by 0.01 eV (0.4%), and more held layers by 0.01 eV (0.6%), where the percentages are of those energies' mean size. In rev-vdW-DF2 3.5% of the bulk crystal's phonon modes are imaginary, down to 125i cm⁻¹, so it may distort, though this slab didn't. By that functional's static energies this ending would take up more N wherever the film is stable, so a lone fragment here binds to a face that would probably be partly covered. Vibrations are taken on a rigid slab, so by the reduced mass the stretch of a bond to one of its N, other than H's, can be a quarter or more too low. The film is taken to be this form of the crystal, though it may grow in another, or be amorphous.", "method": "Plane-wave PAW DFT in our DFT code. rev-vdW-DF2 made the structures and vibrations, from starts that learned potentials proposed, and r²SCAN+rVV10, optB88-vdW and RPBE are single points on those structures. optB88-vdW is close kin to rev-vdW-DF2, so their agreement shows little, and RPBE has no dispersion, so it binds large fragments too weakly. A star marks what is adsorbed. Each fragment is alone in its cell on a clean face, where a film that grows is crowded and rough. Energies are electronic, with no zero-point energy unless they say so. The slab is Mo72N36, with its lowest 72 atoms held, in a cell of 1.08 nm² by 25 Å, with a dipole correction. Its k-mesh is 2×2 shifted for structures and 3×3 shifted for energies, which are extrapolated from a Gaussian smearing of 0.2 eV. Each energy had a search for lower electronic states. rev-vdW-DF2's also tested for a magnet, and the other methods have spin only where it found one. Wavenumbers are with the slab held still, so by the reduced mass the stretch of a bond to one of its atoms is too low, by up to about half where that atom is much the lighter. Reactants and products are each at their lowest found, and apart, from runs that aren't among those timed here. Atoms count as bonded within 1.22 times the sum of their covalent radii plus 0.1 Å, and hollows of different stacking aren't told apart.", "search": "The learned potential PET-MAD began 18 scans and 40 guesses with the bonds half made, and refined the lowest, which it also tried at 24 other places. Another learned potential climbed from 32 copies of the lowest tops. DFT tried 3 of the lowest paths, and a lower one may exist. Moves between sites and conformers are taken to be faster than the step. One calculator jumped between all these structures, which is the likely cause of any warning on its trajectory's energy.", "known_errors": ["Against 15 barriers of small molecules on Ru, Rh, Ir and NiAl, derived from measurements (three are those of functionals that match molecular beams, one of them RPBE), the mean absolute error was 0.41 eV (46% of the mean size) in rev-vdW-DF2, 0.50 (55%) in r²SCAN+rVV10, 0.35 (39%) in optB88-vdW and 0.16 (18%) in RPBE. On average rev-vdW-DF2 put the 7 from the gas 0.56 eV (77%) too low, the 5 splittings on the surface 0.29 eV (31%) too low and the 3 recombinations 0.28 eV (22%) too high. In rev-vdW-DF2, 29 differences between them of over 0.2 eV (0.87 on average) were 58% off, and 86% had the right sign. So rev-vdW-DF2 missed our pass mark (0.2 eV and 25%, with differences under 50% off and 85% right in sign). RPBE met it. Trends between faces are barely tested. No measured case had a halogen, a precursor or a large ligand, or was on Mo or a silicide.", "In all 26 whole reactions that were checked against tabulated enthalpies (of metal halides, carbonyls and RuO₄), all four methods put the way from the gaseous precursor to the film too far uphill, by a mean 1.6 to 1.9 eV a molecule (47% to 57% of the mean size). Their spread doesn't show this error, and how it's shared among the steps is unknown.", "A random 162 steps were searched again on PET-MAD alone, about three times as hard and from another seed. In rev-vdW-DF2 its top was over 0.1 eV lower (about 14% of a typical barrier) in 24, and that much higher in 11. Only 10 of the lower ones were converged saddles that lead to the products, and those were at most 0.5 eV lower.", "As a test of the program alone, VASP made r²SCAN+rVV10 single points on the same structures for 1099 steps of smaller fragments without spin. Its barriers differed from our DFT code's by a mean 0.004 eV (0.6% of their mean size), and by at most 0.03."], "outcome": "The top is a saddle that was converged on DFT's forces, with a negative curvature along its mode. DFT relaxations from its two sides gave the structures before and after it. Those could stop at 0.05 eV/Å, so either may be a shelf and no true minimum.", "top_above_the_reactants_eV": {"rev-vdW-DF2": 0.16, "r²SCAN+rVV10": 0.15, "optB88-vdW": 0.17, "RPBE": 0.46, "range": "0.31 eV, 132% of their mean size (0.02 eV without RPBE)"}, "reaction_energy_eV": {"rev-vdW-DF2": -0.48, "r²SCAN+rVV10": -0.48, "optB88-vdW": -0.44, "RPBE": -0.32, "range": "0.16 eV, 37% of their mean size (0.04 eV without RPBE)", "signs": "agree"}, "rates": {"about": "By transition-state theory, at kT/h over the highest in free energy of the top and the two sides, with no tunnelling, diffusion or count of equivalent paths. Where two fragments meet, a constant is per site, and is to be multiplied by both coverages. The adsorbate's atoms vibrate harmonically on a rigid slab, with imaginary modes and those under 50 cm⁻¹ raised to that, which understates the entropy of what is loosely bound.", "°C": [200, 300, 400], "forward": {"rev-vdW-DF2_zero_point_change_to_the_top_eV": -0.02, "rev-vdW-DF2_prefactor_over_the_top_at_300_°C_per_s": "3.7e+12", "log10_rate_constant_per_s": {"rev-vdW-DF2": [11.1, 11.3, 11.5], "r²SCAN+rVV10": [11.2, 11.4, 11.6], "optB88-vdW": [10.9, 11.3, 11.5], "RPBE": [7.8, 8.7, 9.3], "range": [3.4, 2.7, 2.3], "range_without_RPBE": [0.3, 0.1, 0.1]}}, "backward": {"rev-vdW-DF2_zero_point_change_to_the_top_eV": -0.01, "rev-vdW-DF2_prefactor_over_the_top_at_300_°C_per_s": "1.8e+12", "log10_rate_constant_per_s": {"rev-vdW-DF2": [5.6, 6.7, 7.6], "r²SCAN+rVV10": [5.6, 6.8, 7.6], "optB88-vdW": [5.8, 6.9, 7.7], "RPBE": [3.9, 5.4, 6.4], "range": [1.9, 1.5, 1.3], "range_without_RPBE": [0.2, 0.2, 0.1]}}}, "in_rev-vdW-DF2": {"apart": {"MoNBr2*": "Mo to 4 Mo; Br to 1 Mo (×2); N to 1 Mo", "MoNBr*": "Mo to 4 Mo; Br to 1 Mo; N to 1 Mo", "Br*": "Br to 4 Mo"}, "along_the_path": {"before": {"eV_against_the_top_on_the_structures_mesh": -0.05, "parting_Mo1–Br2_Å": 2.97, "bonded": "Mo to 4 Mo; Br to 2 Mo; Br to 1 Mo; N to 2 Mo"}, "top": {"eV_against_the_top_on_the_structures_mesh": 0.0, "parting_Mo1–Br2_Å": 3.61, "bonded": "Mo to 4 Mo; Br to 3 Mo; Br to 1 Mo; N to 2 Mo"}, "after": {"eV_against_the_top_on_the_structures_mesh": -0.04, "parting_Mo1–Br2_Å": 4.11, "bonded": "Mo to 4 Mo; Br to 3 Mo; Br to 1 Mo; N to 2 Mo"}}, "at_the_top": {"bonds_to_the_slab_Å": {"Mo1–Mo(s)": [2.44, 2.62, 3.0, 3.17], "Br2–Mo(s)": [2.71, 2.85, 3.09], "Br3–Mo(s)": [2.7], "N4–Mo(s)": [2.07, 2.12]}, "own_bonds_Å": {"Mo1–Br3": 2.6, "Mo1–N4": 1.8}, "bader_charge_e": -1.37, "bader_charges_e": {"Mo1": 0.85, "Br2": -0.54, "Br3": -0.54, "N4": -1.15}, "work_function_eV": {"clean": 4.15, "with_it": 4.26}, "d_band_centre_of_the_bonded_atoms_when_clean_eV": -0.3, "largest_move_of_a_slab_atom_Å": 0.25, "wavenumbers_cm-1": "19 50 57 73 110 128 131 166 219 308 426 763", "structure_Å": "Mo1 0.00 0.00 1.61; Br2 2.52 2.57 1.80; Br3 1.58 -1.91 2.37; N4 -1.78 -0.07 1.32; Mo(s) -2.12 -1.46 -0.24; Mo(s) 0.87 1.39 -0.20; Mo(s) -1.99 1.34 -0.18; Mo(s) 0.84 -1.69 -0.22; Mo(s) 3.83 4.39 -0.33; Mo(s) 3.93 1.50 -0.25"}}, "doubts": ["Some of these results are doubtful; see the notes after them."], "notes_on_the_results": {"doubts": ["On a rigid slab the saddle has no imaginary mode, so its lowest one is left out of the rates."]}, "run_times": ["a search for a fragment's poses with the learned potential PET-MAD (112 atoms): 674 s on 16 vCPUs (AMD EPYC).", "a search for a step's saddles with the learned potential PET-MAD (112 atoms): 1,176 s on 16 vCPUs (AMD EPYC).", "rev-vdW-DF2 search for a saddle and its ends in our DFT code, with the learned potential PET-MAD choosing the steps (112 atoms): 1,692 s on 16 vCPUs (AMD EPYC).", "rev-vdW-DF2 relaxation of a slab in our DFT code (108 atoms): 56 s on 16 vCPUs (AMD EPYC).", "rev-vdW-DF2 single point on a slab in our DFT code, with a search for lower electronic states, 3 runs (108 to 112 atoms): 35 to 847 s each on 16 vCPUs (AMD EPYC, Intel Xeon).", "r²SCAN+rVV10 single point on a slab in our DFT code, with a search for lower electronic states, 2 runs (108 to 112 atoms): 332 to 649 s each on 16 vCPUs (Intel Xeon).", "optB88-vdW single point on a slab in our DFT code, with a search for lower electronic states, 2 runs (108 to 112 atoms): 223 to 247 s each on 16 vCPUs (Intel Xeon).", "RPBE single point on a slab in our DFT code, with a search for lower electronic states, 2 runs (108 to 112 atoms): 84 to 180 s each on 16 vCPUs (AMD EPYC, Intel Xeon).", "searches for saddles and their ends with a learned potential, and not DFT (112 atoms): 20 s on one shared H100.", "rev-vdW-DF2 force constants of an adsorbate by finite differences in our DFT code (112 atoms): 856 s on 16 vCPUs (Intel Xeon)."]}